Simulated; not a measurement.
{"formula": "Mn3SbTe3", "space_group": "P6_3/m", "property": "orbital make-up of the electronic states", "method": {"name": "r²SCAN+rVV10, with Löwdin's projections of the states", "program": "our DFT code", "known_error": "In our tests on 61 crystals, our DFT code and VASP agreed within 0.05 eV on a centre and 1 point on a share nine times in ten, but another choice of orbitals often changes a share by 10 to 60% of itself, and typically moves a centre by 0.1 eV, or by 0.3 for an early metal's d and 0.7 for a metal's p."}, "notes": ["Our DFT code projects the states on free atoms' orbitals, made orthogonal by Löwdin's method, and our own script averages over energy, so counts and shares are approximate.", "A shell's centre is the mean energy of the middle 80% of its filled states, over all its element's atoms, and its marks are the means around their 10% and 90% points. Its count includes its share of the bonds, so a formally empty shell has one too.", "Energies are from the Fermi level, and states are counted down to −12 eV, or −17 for Sb 5s, Sb 5p, Te 5s and Te 5p. A shell may have gaps between its marks, so its centre is a mean and needn't be a level. Weight in a distant band can pull a mark far out, and the centre too.", "Densities of states are of both spins, and are converged to about 5%, except beside narrow peaks and in dips. Those at the Fermi level are averaged over about 0.1 eV, so beside a steep edge they take in its tail.", "The rest of the states lies in shells that aren't named, such as most elements' outer s, or in no orbital, as between the atoms. Most metals' empty p shells aren't projected on, so their neighbours' counts and shares take in part of that weight.", "These states are calculated without spin–orbit coupling, which would split Sb 5p and Te 5p.", "The remaining notes are on the crystal's structure and ground state.", "r²SCAN+rVV10 can give a metal moments that are too large, or that the real one lacks, and can choose the wrong order.", "r²SCAN's large moments on Mn made several metals' volumes over 5% too large in our tests."], "caution": "The crystal's structure or ground state is in some doubt; see the notes after the results.", "structure": {"cell": {"a": 10.388, "c": 4.027}, "sites": [["Mn", "6h", 0.4829, 0.1198, 0.25], ["Sb", "2c", "1/3", "2/3", 0.25], ["Te", "6h", 0.3512, 0.2946, 0.25]], "relaxed_in": "r²SCAN+rVV10", "starting_structure": "a calculated one, made by putting other elements into a structure from the Materials Project or the Crystallography Open Database and relaxing it with the learned potential PET-OMat"}, "values": {"filled_shells": {"Mn 3d": {"electrons_per_atom": 5.5, "centre_eV": -3.65, "lower_mark_eV": -4.8, "upper_mark_eV": -1.8}, "Sb 5s": {"electrons_per_atom": 1.8, "centre_eV": -9.66, "lower_mark_eV": -11.0, "upper_mark_eV": -4.7}, "Sb 5p": {"electrons_per_atom": 3.6, "centre_eV": -3.44, "lower_mark_eV": -5.9, "upper_mark_eV": -1.1}, "Te 5s": {"electrons_per_atom": 1.9, "centre_eV": -11.76, "lower_mark_eV": -12.5, "upper_mark_eV": -8.3}, "Te 5p": {"electrons_per_atom": 4.6, "centre_eV": -3.28, "lower_mark_eV": -5.4, "upper_mark_eV": -1.2}}, "states_at_the_fermi_level_per_eV_per_atom": 0.34, "mean_states_per_eV_per_atom_in_ranges_from_the_fermi_level": {"−1.5 to 0 eV": 0.38, "−0.3 to 0 eV": 0.13, "0 to 0.3 eV": 0.59, "0 to 1.5 eV": 0.69}, "shares_at_the_fermi_level_percent": {"Sb 5p": 32, "Mn 3d": 32, "Te 5p": 26, "Te 5s": 2, "the rest": 8}, "states_at_the_fermi_level_per_eV_per_atom_of_its_element": {"Mn 3d": 0.25, "Sb 5s": 0.005, "Sb 5p": 0.76, "Te 5s": 0.013, "Te 5p": 0.2}}, "ground_state": {"method": "r²SCAN+rVV10", "program": "our DFT code", "energy_above_hull_meV_per_atom": 127, "magnetic_order": "antiferromagnetic"}, "notes_on_the_results": {"notes": ["Within 1.5 eV of the Fermi level the density of states, per eV and atom and averaged over about 0.1 eV, is highest (1.36) at the upper end of that range. Within 1.5 eV of the Fermi level it is lowest (0.075) at +0.85 eV.", "The remaining notes are on the crystal's structure and ground state.", "Against the structure on which the magnetic orders were first compared, the lowest one's relaxation strains the crystal by up to 1.7% and shifts atoms by up to 0.12 Å."]}, "run_times": {"this_property": ["Our DFT code, r²SCAN+rVV10 single point with density of states (14 atoms, 144 k-points, 1,024-point k-mesh for the density of states, spin-polarised): 2.7 min on 16 vCPUs (AMD EPYC)."]}}